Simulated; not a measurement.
{"series": "XPS lines: Interstitial O, in a stack of amorphous HfO₂ between TiN(001) electrodes, by its depth", "what_changes": "its depth. The atom with the hole differs too, as each member says", "about": "These values are gathered from the members' own records, and the series may have further members that aren't given here. A pair of members is compared in the methods that have both. The methods disagree on it if two put it in opposite orders, each by more than any stated margin, and it's otherwise too close to tell if one is within that margin. Signs are counted likewise. A percentage is null where the mean size is within the margin. Agreement between methods doesn't show that they're right.", "quantities": [{"quantity": "the added atom's O 1s binding energy from the Fermi level, in eV", "methods_and_checks": ["XPS binding energies by ΔSCF in VASP 6.6.1, with plane waves to 420 eV and PAW potentials, in the meta-GGA r²SCAN, the meta-GGA LAK and the GGA PBEsol, each self-consistent. A binding energy is the total energy with one core electron taken from one atom, less the ground state's, with the atoms held. The valence electrons relax about the hole. The hole is spherical and has no spin, and the other core electrons are frozen, so there are no multiplets, spin–orbit splittings, satellites or widths. The structures were relaxed beforehand in our DFT code's r²SCAN. The runs have the one k-point (¼, ¼, 0), 0.2 eV of Gaussian smearing and no spin. The electron goes to the Fermi level, so the cell stays neutral. The hole's periodic images are removed by this study's own model of a Gaussian charge between grounded plates, with the oxide's calculated optical permittivity. The metal's electrons screen the hole, partly on its own atom, whose gain is counted in the bands within about 1 eV of the Fermi level. Holes are made only in the metal and within about 5.5 Å of it, since in so small a cell a further one and its images can pull the oxide's conduction band down to the Fermi level. The defect has the lowest form that a search found near its site, from starts that were built by rule or proposed by learned potentials. It's named as it was built, and its bonds show what it became. Only a few of the added and near atoms have a hole. Most near ones were picked for a bond to an added atom or for the largest change of their potential in our DFT code, so they aren't typical. The Fermi level sets its charge. Its own images are removed by that model too, with the static permittivity and a charge that is fitted to the far atoms' levels. Each binding energy is calculated as a difference from the same line in a gas, and put on an absolute scale by the measured O 1s at 539.9 eV in H₂O (as given in Huang, J. Chem. Theory Comput., 20, 7990, 2024). A shift uses no measured value. Against measurements, this study's HSE06 values (r²SCAN's at metals) were off on average by 0.32 eV (28.4%) in 55 shifts of atoms at interfaces or defects (with the right sign in 50 of the 51 of 0.3 eV or more), 0.33 eV (12.1%) in 16 shifts between layers (with the right sign in 16 of the 16 of 0.3 eV or more) and 0.42 eV (42% of a typical shift of 1 eV) in 38 lines counted from another element's or from a metal's Fermi level. Our marks are 25% with nine right signs in ten for each of the first two groups, and 0.5 eV for the third. By those, the first misses. Without GeO₂'s values, whose miss led us to change Ge's PAW file, the first group was 0.29 eV (26.6%) off, and the first misses. 49 more measured values have no calculated one. A measured peak's assignment to a bonding is itself often inferred, and some were measured on another shell, as Ga's and Ge's 3d. Of the shifts in the first two groups, O's 12 were 0.50 eV (32.1%) off. As a test of the frozen core, HSE06's shifts between gas molecules were set against all-electron ΔSCF in PySCF: O 1s was, on average over 15 shifts, 0.02 eV (1%) off. Each value is one atom's, in one small model, and atoms of one bonding differ by a few tenths of an eV in a glass. The core is frozen but for the hole."], "members": [{"member": "interstitial O, 3.2 Å into the electrode from the electrode's outer plane at interface 1: O290, added, with bonds to four Ti", "r²SCAN": 530.49, "LAK": 530.31, "PBEsol": 530.73}, {"member": "interstitial O, 1.7 Å into the amorphous HfO₂ from the electrode's outer plane at interface 1: O290, added, with bonds to two Hf and one Ti", "note": "With the defect, O144 lies 1.8 Å from its own site in the clean stack; the added O290 has taken the site of O144; 16 bonds beyond the defect's own atoms have formed or broken, so the changes include a rearrangement of the stack.", "r²SCAN": 530.47, "LAK": 530.47, "PBEsol": 530.53}, {"member": "interstitial O, 1.9 Å into the amorphous HfO₂ from the electrode's outer plane at interface 2: O290, added, with bonds to two Hf and one Ti", "note": "With the defect, O166 lies 2.5 Å from its own site in the clean stack; the added O290 has taken the site of O166; 6 bonds beyond the defect's own atoms have formed or broken, so the changes include a rearrangement of the stack.", "r²SCAN": 530.83, "LAK": 530.86, "PBEsol": 530.86}], "agreement": {"margin": 0.1, "all methods": {"on_each_member's_sign": {"agree": 3, "disagree": 0}, "on_each_pair's_order": {"agree": 2, "disagree": 1}}, "LAK against r²SCAN": {"on_each_member's_sign": {"agree": 3, "disagree": 0}, "on_each_pair's_order": {"agree": 2, "disagree": 0, "too_close_to_tell": 1}, "mean_difference": -0.05, "mean_absolute_difference_as_percent_of_the_mean_size": 0.0, "mean_absolute_difference_in_changes_between_members_as_percent_of_their_mean_size": 58.3}, "PBEsol against r²SCAN": {"on_each_member's_sign": {"agree": 3, "disagree": 0}, "on_each_pair's_order": {"agree": 2, "disagree": 0, "too_close_to_tell": 1}, "mean_difference": 0.11, "mean_absolute_difference_as_percent_of_the_mean_size": 0.0, "mean_absolute_difference_in_changes_between_members_as_percent_of_their_mean_size": 58.3}}}, {"quantity": "the change that the defect makes in an atom's Ti 2p binding energy, in eV", "methods_and_checks": ["XPS binding energies by ΔSCF in VASP 6.6.1, with plane waves to 420 eV and PAW potentials, in the meta-GGA r²SCAN, the meta-GGA LAK and the GGA PBEsol, each self-consistent. A binding energy is the total energy with one core electron taken from one atom, less the ground state's, with the atoms held. The valence electrons relax about the hole. The hole is spherical and has no spin, and the other core electrons are frozen, so there are no multiplets, spin–orbit splittings, satellites or widths. The structures were relaxed beforehand in our DFT code's r²SCAN. The runs have the one k-point (¼, ¼, 0), 0.2 eV of Gaussian smearing and no spin. The electron goes to the Fermi level, so the cell stays neutral. The hole's periodic images are removed by this study's own model of a Gaussian charge between grounded plates, with the oxide's calculated optical permittivity. The metal's electrons screen the hole, partly on its own atom, whose gain is counted in the bands within about 1 eV of the Fermi level. Holes are made only in the metal and within about 5.5 Å of it, since in so small a cell a further one and its images can pull the oxide's conduction band down to the Fermi level. The defect has the lowest form that a search found near its site, from starts that were built by rule or proposed by learned potentials. It's named as it was built, and its bonds show what it became. Only a few of the added and near atoms have a hole. Most near ones were picked for a bond to an added atom or for the largest change of their potential in our DFT code, so they aren't typical. The Fermi level sets its charge. Its own images are removed by that model too, with the static permittivity and a charge that is fitted to the far atoms' levels. Each binding energy is calculated as a difference from the same line in a gas, and put on an absolute scale by the measured Ti 2p₃/₂ at 465.4 eV in TiCl₄ (as given in Kahk, Faraday Discuss., 236, 364, 2022). A shift uses no measured value. Against measurements, this study's HSE06 values (r²SCAN's at metals) were off on average by 0.32 eV (28.4%) in 55 shifts of atoms at interfaces or defects (with the right sign in 50 of the 51 of 0.3 eV or more), 0.33 eV (12.1%) in 16 shifts between layers (with the right sign in 16 of the 16 of 0.3 eV or more) and 0.42 eV (42% of a typical shift of 1 eV) in 38 lines counted from another element's or from a metal's Fermi level. Our marks are 25% with nine right signs in ten for each of the first two groups, and 0.5 eV for the third. By those, the first misses. Without GeO₂'s values, whose miss led us to change Ge's PAW file, the first group was 0.29 eV (26.6%) off, and the first misses. 49 more measured values have no calculated one. A measured peak's assignment to a bonding is itself often inferred, and some were measured on another shell, as Ga's and Ge's 3d. As a test of the frozen core, HSE06's shifts between gas molecules were set against all-electron ΔSCF in PySCF: Ti 2p was, in one shift, 0.29 eV (7%) too large. Each value is one atom's, in one small model, and atoms of one bonding differ by a few tenths of an eV in a glass. The core is frozen but for the hole."], "members": [{"member": "interstitial O, 3.2 Å into the electrode from the electrode's outer plane at interface 1: Ti86, bonded to the added O, with bonds to six N and one O", "r²SCAN": 0.26, "LAK": 0.25, "PBEsol": 0.27}, {"member": "interstitial O, 1.7 Å into the amorphous HfO₂ from the electrode's outer plane at interface 1: Ti125, bonded to the added O, with bonds to five N and one O", "note": "With the defect, O144 lies 1.8 Å from its own site in the clean stack; the added O290 has taken the site of O144; 16 bonds beyond the defect's own atoms have formed or broken, so the changes include a rearrangement of the stack.", "r²SCAN": 0.17, "LAK": 0.19, "PBEsol": 0.1}, {"member": "interstitial O, 1.9 Å into the amorphous HfO₂ from the electrode's outer plane at interface 2: Ti26, bonded to the added O, with bonds to five N and one O", "note": "With the defect, O166 lies 2.5 Å from its own site in the clean stack; the added O290 has taken the site of O166; 6 bonds beyond the defect's own atoms have formed or broken, so the changes include a rearrangement of the stack.", "r²SCAN": 0.13, "LAK": 0.14, "PBEsol": 0.1}], "agreement": {"margin": 0.1, "all methods": {"on_each_member's_sign": {"agree": 1, "disagree": 0, "too_close_to_tell": 2}, "on_each_pair's_order": {"agree": 1, "disagree": 0, "too_close_to_tell": 2}}, "LAK against r²SCAN": {"on_each_member's_sign": {"agree": 3, "disagree": 0}, "on_each_pair's_order": {"agree": 1, "disagree": 0, "too_close_to_tell": 2}, "mean_difference": 0.00667, "mean_absolute_difference_as_percent_of_the_mean_size": 7.1, "mean_absolute_difference_in_changes_between_members_as_percent_of_their_mean_size": null}, "PBEsol against r²SCAN": {"on_each_member's_sign": {"agree": 1, "disagree": 0, "too_close_to_tell": 2}, "on_each_pair's_order": {"agree": 1, "disagree": 0, "too_close_to_tell": 2}, "mean_difference": -0.03, "mean_absolute_difference_as_percent_of_the_mean_size": 19.6, "mean_absolute_difference_in_changes_between_members_as_percent_of_their_mean_size": null}}}, {"quantity": "the change that the defect makes in an atom's Hf 4f binding energy, in eV", "methods_and_checks": ["XPS binding energies by ΔSCF in VASP 6.6.1, with plane waves to 420 eV and PAW potentials, in the meta-GGA r²SCAN, the meta-GGA LAK and the GGA PBEsol, each self-consistent. A binding energy is the total energy with one core electron taken from one atom, less the ground state's, with the atoms held. The valence electrons relax about the hole. The hole is spherical and has no spin, and the other core electrons are frozen, so there are no multiplets, spin–orbit splittings, satellites or widths. The structures were relaxed beforehand in our DFT code's r²SCAN. The runs have the one k-point (¼, ¼, 0), 0.2 eV of Gaussian smearing and no spin. The electron goes to the Fermi level, so the cell stays neutral. The hole's periodic images are removed by this study's own model of a Gaussian charge between grounded plates, with the oxide's calculated optical permittivity. The metal's electrons screen the hole, partly on its own atom, whose gain is counted in the bands within about 1 eV of the Fermi level. Holes are made only in the metal and within about 5.5 Å of it, since in so small a cell a further one and its images can pull the oxide's conduction band down to the Fermi level. The defect has the lowest form that a search found near its site, from starts that were built by rule or proposed by learned potentials. It's named as it was built, and its bonds show what it became. Only a few of the added and near atoms have a hole. Most near ones were picked for a bond to an added atom or for the largest change of their potential in our DFT code, so they aren't typical. The Fermi level sets its charge. Its own images are removed by that model too, with the static permittivity and a charge that is fitted to the far atoms' levels. Each binding energy is calculated as a difference from the same line in a gas. A shift uses no measured value. Against measurements, this study's HSE06 values (r²SCAN's at metals) were off on average by 0.32 eV (28.4%) in 55 shifts of atoms at interfaces or defects (with the right sign in 50 of the 51 of 0.3 eV or more), 0.33 eV (12.1%) in 16 shifts between layers (with the right sign in 16 of the 16 of 0.3 eV or more) and 0.42 eV (42% of a typical shift of 1 eV) in 38 lines counted from another element's or from a metal's Fermi level. Our marks are 25% with nine right signs in ten for each of the first two groups, and 0.5 eV for the third. By those, the first misses. Without GeO₂'s values, whose miss led us to change Ge's PAW file, the first group was 0.29 eV (26.6%) off, and the first misses. 49 more measured values have no calculated one. A measured peak's assignment to a bonding is itself often inferred, and some were measured on another shell, as Ga's and Ge's 3d. As a test of the frozen core, HSE06's shifts between gas molecules were set against all-electron ΔSCF in PySCF: Hf 4f was, on average over 3 shifts, 0.29 eV (21%) too large. Each value is one atom's, in one small model, and atoms of one bonding differ by a few tenths of an eV in a glass. The core is frozen but for the hole."], "members": [{"member": "interstitial O, 1.7 Å into the amorphous HfO₂ from the electrode's outer plane at interface 1: Hf266, bonded to the added O, with bonds to seven O and one N", "note": "With the defect, O144 lies 1.8 Å from its own site in the clean stack; the added O290 has taken the site of O144; 16 bonds beyond the defect's own atoms have formed or broken, so the changes include a rearrangement of the stack. In r²SCAN and LAK the hole on Hf266 with the defect takes much of an electron from the metal, so its line is a well-screened state's, up to about 1 eV under the poorly screened one. In r²SCAN, LAK and PBEsol the hole on Hf266 in the clean stack takes much of an electron from the metal, so its line is a well-screened state's, up to about 1 eV under the poorly screened one.", "r²SCAN": 1.04, "LAK": 1.04, "PBEsol": 0.97}, {"member": "interstitial O, 1.9 Å into the amorphous HfO₂ from the electrode's outer plane at interface 2: Hf225, bonded to the added O, with bonds to six O and one N", "note": "With the defect, O166 lies 2.5 Å from its own site in the clean stack; the added O290 has taken the site of O166; 6 bonds beyond the defect's own atoms have formed or broken, so the changes include a rearrangement of the stack. In r²SCAN, LAK and PBEsol the hole on Hf225 with the defect takes much of an electron from the metal, so its line is a well-screened state's, up to about 1 eV under the poorly screened one. In r²SCAN, LAK and PBEsol the hole on Hf225 in the clean stack takes much of an electron from the metal, so its line is a well-screened state's, up to about 1 eV under the poorly screened one.", "r²SCAN": 0.85, "LAK": 0.86, "PBEsol": 0.77}], "agreement": {"margin": 0.1, "all methods": {"on_each_member's_sign": {"agree": 2, "disagree": 0}, "on_each_pair's_order": {"agree": 1, "disagree": 0}}, "LAK against r²SCAN": {"on_each_member's_sign": {"agree": 2, "disagree": 0}, "on_each_pair's_order": {"agree": 1, "disagree": 0}, "mean_difference": 0.005, "mean_absolute_difference_as_percent_of_the_mean_size": 0.5, "mean_absolute_difference_in_changes_between_members_as_percent_of_their_mean_size": 5.3}, "PBEsol against r²SCAN": {"on_each_member's_sign": {"agree": 2, "disagree": 0}, "on_each_pair's_order": {"agree": 1, "disagree": 0}, "mean_difference": -0.075, "mean_absolute_difference_as_percent_of_the_mean_size": 7.9, "mean_absolute_difference_in_changes_between_members_as_percent_of_their_mean_size": 5.3}}}, {"quantity": "the change that the defect makes in an atom's O 1s binding energy, in eV", "methods_and_checks": ["XPS binding energies by ΔSCF in VASP 6.6.1, with plane waves to 420 eV and PAW potentials, in the meta-GGA r²SCAN, the meta-GGA LAK and the GGA PBEsol, each self-consistent. A binding energy is the total energy with one core electron taken from one atom, less the ground state's, with the atoms held. The valence electrons relax about the hole. The hole is spherical and has no spin, and the other core electrons are frozen, so there are no multiplets, spin–orbit splittings, satellites or widths. The structures were relaxed beforehand in our DFT code's r²SCAN. The runs have the one k-point (¼, ¼, 0), 0.2 eV of Gaussian smearing and no spin. The electron goes to the Fermi level, so the cell stays neutral. The hole's periodic images are removed by this study's own model of a Gaussian charge between grounded plates, with the oxide's calculated optical permittivity. The metal's electrons screen the hole, partly on its own atom, whose gain is counted in the bands within about 1 eV of the Fermi level. Holes are made only in the metal and within about 5.5 Å of it, since in so small a cell a further one and its images can pull the oxide's conduction band down to the Fermi level. The defect has the lowest form that a search found near its site, from starts that were built by rule or proposed by learned potentials. It's named as it was built, and its bonds show what it became. Only a few of the added and near atoms have a hole. Most near ones were picked for a bond to an added atom or for the largest change of their potential in our DFT code, so they aren't typical. The Fermi level sets its charge. Its own images are removed by that model too, with the static permittivity and a charge that is fitted to the far atoms' levels. Each binding energy is calculated as a difference from the same line in a gas, and put on an absolute scale by the measured O 1s at 539.9 eV in H₂O (as given in Huang, J. Chem. Theory Comput., 20, 7990, 2024). A shift uses no measured value. Against measurements, this study's HSE06 values (r²SCAN's at metals) were off on average by 0.32 eV (28.4%) in 55 shifts of atoms at interfaces or defects (with the right sign in 50 of the 51 of 0.3 eV or more), 0.33 eV (12.1%) in 16 shifts between layers (with the right sign in 16 of the 16 of 0.3 eV or more) and 0.42 eV (42% of a typical shift of 1 eV) in 38 lines counted from another element's or from a metal's Fermi level. Our marks are 25% with nine right signs in ten for each of the first two groups, and 0.5 eV for the third. By those, the first misses. Without GeO₂'s values, whose miss led us to change Ge's PAW file, the first group was 0.29 eV (26.6%) off, and the first misses. 49 more measured values have no calculated one. A measured peak's assignment to a bonding is itself often inferred, and some were measured on another shell, as Ga's and Ge's 3d. Of the shifts in the first two groups, O's 12 were 0.50 eV (32.1%) off. As a test of the frozen core, HSE06's shifts between gas molecules were set against all-electron ΔSCF in PySCF: O 1s was, on average over 15 shifts, 0.02 eV (1%) off. Each value is one atom's, in one small model, and atoms of one bonding differ by a few tenths of an eV in a glass. The core is frozen but for the hole."], "members": [{"member": "interstitial O, 1.7 Å into the amorphous HfO₂ from the electrode's outer plane at interface 1: O144, 2.3 Å from the defect's centre, with bonds to three Hf", "note": "With the defect, O144 lies 1.8 Å from its own site in the clean stack; the added O290 has taken the site of O144; 16 bonds beyond the defect's own atoms have formed or broken, so the changes include a rearrangement of the stack.", "r²SCAN": -0.44, "LAK": -0.44, "PBEsol": -0.4}, {"member": "interstitial O, 1.9 Å into the amorphous HfO₂ from the electrode's outer plane at interface 2: O166, 2.7 Å from the defect's centre, with bonds to three Hf", "note": "With the defect, O166 lies 2.5 Å from its own site in the clean stack; the added O290 has taken the site of O166; 6 bonds beyond the defect's own atoms have formed or broken, so the changes include a rearrangement of the stack.", "r²SCAN": -0.31, "LAK": -0.32, "PBEsol": -0.3}], "agreement": {"margin": 0.1, "all methods": {"on_each_member's_sign": {"agree": 2, "disagree": 0}, "on_each_pair's_order": {"agree": 0, "disagree": 0, "too_close_to_tell": 1}}, "LAK against r²SCAN": {"on_each_member's_sign": {"agree": 2, "disagree": 0}, "on_each_pair's_order": {"agree": 1, "disagree": 0}, "mean_difference": -0.005, "mean_absolute_difference_as_percent_of_the_mean_size": 1.3, "mean_absolute_difference_in_changes_between_members_as_percent_of_their_mean_size": 7.7}, "PBEsol against r²SCAN": {"on_each_member's_sign": {"agree": 2, "disagree": 0}, "on_each_pair's_order": {"agree": 0, "disagree": 0, "too_close_to_tell": 1}, "mean_difference": 0.025, "mean_absolute_difference_as_percent_of_the_mean_size": 6.7, "mean_absolute_difference_in_changes_between_members_as_percent_of_their_mean_size": 23.1}}}]}